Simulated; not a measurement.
{"formula": "Sc4NBrCl4", "space_group": "C2/m", "property": "plasma frequency and Fermi velocity", "method": {"name": "r²SCAN", "program": "The DFT code and BoltzTraP2 26.3.1", "known_error": "In our tests on 28 metals, its plasma frequencies missed the measured ones by 13% in the median and were mostly too high, most of all in the magnets Fe and FeSn, at 1.7 and 2.6 times the measured."}, "notes": ["The sums over the Fermi surface are at 300 K, without spin–orbit coupling. The plasma frequency is Drude's, unscreened. All electrons are taken to have one mean free path λ, which isn't calculated. Correlations that make electrons heavier are left out."], "caution": "Some of these results are doubtful; see the notes after them.", "values": {"plasma_frequency_eV": 1.45, "rms_fermi_velocity_1e5_m_per_s": 3.43, "resistivity_times_mean_free_path_1e-16_ohm_m2": 88.5, "lowest_plasma_frequency_eV": 0.21, "highest_plasma_frequency_eV": 2.49, "resistivity_times_mean_free_path_along_best_axis_1e-16_ohm_m2": 30.6, "resistivity_times_mean_free_path_along_worst_axis_1e-16_ohm_m2": null}, "structure": {"cell": {"a": 15.857, "b": 3.482, "c": 7.466, "beta": 103.8}, "sites": [["Sc", "4i", 0.1392, 0, 0.0726], ["Sc", "4i", 0.5001, 0, 0.1944], ["N", "2a", 0, 0, 0], ["Br", "2c", 0, 0, 0.5], ["Cl", "4i", 0.331, 0, 0.1606], ["Cl", "4i", 0.3348, 0, 0.672]], "relaxed_in": "r²SCAN", "starting_structure": "a calculated one from the Open Quantum Materials Database"}, "ground_state": {"method": "r²SCAN", "program": "dft", "energy_above_hull_meV_per_atom": 30, "magnetic_order": "none"}, "notes_on_the_results": {"notes": ["The plasma frequency is 2.49 eV along b, 0.29 at 12° from c and 0.21 at 12° from the normal to the bc plane, with a root mean square of 1.45. On their own k-mesh, these sums have 0.14 states per eV and atom at the Fermi level.", "The resistivity times λ is 30.6 × 10⁻¹⁶ Ω m² along b, 1300 at 14° from c and 2300 at 14° from the normal to the bc plane, with a harmonic mean of 88.5. A product of over 999 isn't given as a value, since it is only rough, and the k-mesh's noise can make it far too low.", "A check of the slopes at some points suggests that the interpolation makes the plasma frequency about 4% too low.", "Its free electrons move almost only along one direction. Such a metal often opens a gap by a Peierls distortion, which needs a larger cell or less symmetry than the relaxation allows.", "In this method it has few carriers, whose number rests on a slight overlap of the bands, so these figures are only rough.", "The remaining notes are on the crystal's structure and ground state.", "The ground state's bands, in r²SCAN, touch or overlap only slightly, and that functional can close a real gap."]}, "run_times": {"this_property": ["r²SCAN single point with band energies, 14 runs (10 atoms, 135 k-points): from 8 s (bands at 320 k-points) to 3.0 min (bands at 4,629 k-points) on 16 vCPUs, summing to 11 min.", "BoltzTraP2, band interpolation and Boltzmann transport, 4 runs (10 atoms, 2 bands): from 3 s (109 irreducible k-points) to 25 s (2,269 irreducible k-points) on 4 vCPUs (AMD EPYC), summing to 35 s.", "BoltzTraP2, band interpolation and Boltzmann transport, 2 runs (10 atoms, 2 bands): 2.1 min (6,464 irreducible k-points) and 8.1 min (13,885 irreducible k-points) on 32 vCPUs (AMD EPYC).", "Together these used 8.5 vCPU-hours."]}}